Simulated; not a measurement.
{"formula": "Ta2Al", "space_group": "P4_2/mnm", "property": "relaxed structure and ground state", "method": {"name": "vdW-DF-cx", "program": "VASP 6.6.1", "in_general": "The crystal is relaxed with density functional theory in VASP, a plane-wave PAW code, using vdW-DF-cx, a nonlocal van der Waals functional, with spin. DFT starts from a learned potential's guess (PET-MAD or PET-OMat) where that lies near the starting structure, and from the starting structure too where the guess goes far. A few collinear magnetic orders are tried wherever a moment survives, and the relaxation keeps the starting symmetry unless such an order lowers it. All this is at 0 K, for perfectly ordered crystals, without zero-point energy, spin–orbit coupling or a Hubbard U. VASP gives the energies, forces and stresses, and our own optimiser moves the atoms and the cell, with the stress corrected for the finite cutoff."}, "structure": {"cell": {"a": 9.862, "c": 5.171}, "sites": [["Ta", "4f", 0.3976, 0.3976, 0], ["Ta", "8i", 0.1292, 0.4643, 0], ["Ta", "8j", 0.1816, 0.1816, 0.2518], ["Al", "2a", 0, 0, 0], ["Al", "8i", 0.0664, 0.7374, 0]], "relaxed_in": "vdW-DF-cx", "starting_structure": "a calculated one from the Materials Project", "before_relaxation": {"space_group": "P4_2/mnm", "cell": {"a": 9.905, "c": 5.195}, "sites": [["Ta", "4f", 0.398, 0.398, 0], ["Ta", "8i", 0.1292, 0.4642, 0], ["Ta", "8j", 0.1814, 0.1814, 0.2518], ["Al", "2a", 0, 0, 0], ["Al", "8i", 0.0664, 0.7376, 0]]}}, "values": {"volume_Å3_per_atom": 16.76, "density_g_per_cm3": 12.84, "formation_energy_eV_per_atom": -0.235, "band_gap_eV": 0.0, "magnetic_order": "none"}, "notes_on_the_results": {"notes": ["Relaxed Ta₂Al: space group P4_2/mnm, 30 atoms in the primitive cell, 16.76 Å³ per atom, 12.84 g/cm³", "Neighbours: Ta1 has 9 Ta at 2.73 to 3.28 Å and 6 Al (2 at 2.95 and 4 at 3.05 Å). Ta2 has 10 Ta (2 at 2.64 to 2.73 and 8 at 3.12 to 3.19 Å) and 4 Al (1 at 2.76, 1 at 2.77 and 2 at 2.81 Å). Ta3 has 9 Ta (2 at 2.57 to 2.60 and 7 at 3.12 to 3.28 Å) and 5 Al (3 at 2.85 and 2 at 2.88 Å). Al1 has 4 Al at 2.67 Å and 8 Ta (4 at 2.85 and 4 at 2.95 Å) [icosahedron]. Al2 has 2 Al at 2.67 and 2.74 Å and 10 Ta at 2.76 to 3.05 Å [icosahedron].", "Formation energy: −0.235 eV per atom, from bcc Ta (space group Im-3m) and fcc Al (space group Fm-3m).", "Magnetism: no moments. No lower state came from starting with parallel spins.", "Band gap (vdW-DF-cx): none, so it is a metal. The density of states at the Fermi level, averaged over about 0.1 eV, is 0.56 per eV per atom."]}, "run_times": {"this_calculation": ["The learned potential PET-MAD, first guess at the structure, which DFT may not use (30 atoms): 12 s on 4 vCPUs (Intel Xeon).", "VASP, vdW-DF-cx single point, 4 runs (30 atoms): from 1.9 min (12 k-points, spin-polarised, light settings) to 11 min (54 k-points, light settings) on 32 vCPUs, summing to 20 min.", "The learned potential PET-OMat, finite-difference Hessian to precondition DFT's relaxation (30 atoms): 13 s on 4 vCPUs (AMD EPYC).", "VASP, vdW-DF-cx relaxation (30 atoms, 54 k-points, 4 steps): 20 min on 32 vCPUs (AMD EPYC).", "VASP, vdW-DF-cx single point with band energies (30 atoms, 80 k-points, bands at 54 k-points): 26 min on 32 vCPUs (Intel Xeon).", "Together these used 35 vCPU-hours."]}}